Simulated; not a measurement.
{"series": "Core levels after adsorption of the compounds MCp2 on bare β-Si₃N₄(0001)", "what_changes": "the central atom M", "about": "These values are gathered from the members' own records, and the series may have further members that aren't given here. A pair of members is compared in the methods that have both. The methods disagree on it if two put it in opposite orders, each by more than any stated margin, and it's otherwise too close to tell if one is within that margin. Signs are counted likewise. A percentage is null where the mean size is within the margin. Agreement between methods doesn't show that they're right.", "quantities": [{"quantity": "shift of the named atom's line from the free molecule's, in eV", "methods_and_checks": ["Plane-wave PAW DFT in VASP 6.6.1, as the difference of total energies with and without a core hole, corrected on a surface for the hole's periodic images. Each functional takes the same structure, which r²SCAN+rVV10 in our DFT code relaxed, mostly from a learned potential's proposal. Each element's binding energies are tied to one measured line, so the functionals' agreement on their size shows little, and it's their changes between members that test them. The runs have a frozen core, and on our test molecules r²SCAN's 2p shifts of Al, Si, P and S were on average 6 to 7% larger than all-electron PySCF's, by up to 0.6 eV, and some metals' were off by as large a share or more. A small shift whose initial- and final-state parts nearly cancel can be off by a larger one. A member with unlike atoms of an element gives the sort that its note names. Unless the quantity names an element, that atom can be of another element from one member to the next, as the one that binds comes first. Outside metals each face has its own zero, its vacuum level, so a change of binding energy between faces includes that of their potentials, and spectra wouldn't show it as it stands. Members can differ in their site and coverage, and their own records have the known errors."], "members": [{"member": "MgCp2", "note": "2p3/2 of Mg in MgCp2, bonded to C, and to 3 N of the surface; counted from free MgCp2's Mg bonded to 10 C; its own record has a doubt; its sort is unchecked against measurements", "r²SCAN": 0.78, "HSE06": 0.9, "PBEsol": 0.64}, {"member": "RuCp2", "note": "3d5/2 of Ru in RuCp2, bonded to 7 C, and to N and Si of the surface; counted from free RuCp2's Ru bonded to 10 C; its own record has a doubt; its sort is unchecked against measurements. Its energy was slow to settle, probably as electrons drifted into a level that the hole pulls down, so every functional's value may include some or all of that transfer.", "HSE06": 0.95, "PBEsol": 0.73}]}, {"quantity": "C 1s binding energy from the clean face's vacuum level, in eV", "methods_and_checks": ["Plane-wave PAW DFT in VASP 6.6.1, as the difference of total energies with and without a core hole, corrected on a surface for the hole's periodic images. Each functional takes the same structure, which r²SCAN+rVV10 in our DFT code relaxed, mostly from a learned potential's proposal. Each element's binding energies are tied to one measured line, so the functionals' agreement on their size shows little, and it's their changes between members that test them. The runs have a frozen core, and on our test molecules r²SCAN's 2p shifts of Al, Si, P and S were on average 6 to 7% larger than all-electron PySCF's, by up to 0.6 eV, and some metals' were off by as large a share or more. A small shift whose initial- and final-state parts nearly cancel can be off by a larger one. A member with unlike atoms of an element gives the sort that its note names. Unless the quantity names an element, that atom can be of another element from one member to the next, as the one that binds comes first. Outside metals each face has its own zero, its vacuum level, so a change of binding energy between faces includes that of their potentials, and spectra wouldn't show it as it stands. Members can differ in their site and coverage, and their own records have the known errors."], "members": [{"member": "MgCp2", "note": "1s of C in MgCp2, bonded to H and 2 C, and to Si of the surface; only 1 of the 2 such atoms; its own record has a doubt; its sort is unchecked against measurements", "r²SCAN": 289.89, "HSE06": 289.94, "PBEsol": 290.03}, {"member": "RuCp2", "note": "1s of C in RuCp2, bonded to H and 2 C, and to N of the surface; its own record has a doubt; its sort is unchecked against measurements", "r²SCAN": 291.35, "HSE06": 291.44, "PBEsol": 291.41}], "agreement": {"margin": 0.1, "all methods": {"on_each_member's_sign": {"agree": 2, "disagree": 0}, "on_each_pair's_order": {"agree": 1, "disagree": 0}}, "HSE06 against r²SCAN": {"on_each_member's_sign": {"agree": 2, "disagree": 0}, "on_each_pair's_order": {"agree": 1, "disagree": 0}, "mean_difference": 0.07, "mean_absolute_difference_as_percent_of_the_mean_size": 0.0, "mean_absolute_difference_in_changes_between_members_as_percent_of_their_mean_size": 2.7}, "PBEsol against r²SCAN": {"on_each_member's_sign": {"agree": 2, "disagree": 0}, "on_each_pair's_order": {"agree": 1, "disagree": 0}, "mean_difference": 0.1, "mean_absolute_difference_as_percent_of_the_mean_size": 0.0, "mean_absolute_difference_in_changes_between_members_as_percent_of_their_mean_size": 5.5}}}, {"quantity": "shift from the substrate's own line, of a surface atom that the species has changed, in eV", "methods_and_checks": ["Plane-wave PAW DFT in VASP 6.6.1, as the difference of total energies with and without a core hole, corrected on a surface for the hole's periodic images. Each functional takes the same structure, which r²SCAN+rVV10 in our DFT code relaxed, mostly from a learned potential's proposal. Each element's binding energies are tied to one measured line, so the functionals' agreement on their size shows little, and it's their changes between members that test them. The runs have a frozen core, and on our test molecules r²SCAN's 2p shifts of Al, Si, P and S were on average 6 to 7% larger than all-electron PySCF's, by up to 0.6 eV, and some metals' were off by as large a share or more. A small shift whose initial- and final-state parts nearly cancel can be off by a larger one. A member with unlike atoms of an element gives the sort that its note names. Unless the quantity names an element, that atom can be of another element from one member to the next, as the one that binds comes first. Outside metals each face has its own zero, its vacuum level, so a change of binding energy between faces includes that of their potentials, and spectra wouldn't show it as it stands. Members can differ in their site and coverage, and their own records have the known errors."], "members": [{"member": "MgCp2", "note": "1s of surface N bonded to 2 Si, and to Mg of the species; its own record has a doubt; its sort is unchecked against measurements", "r²SCAN": -0.18, "HSE06": -0.15, "PBEsol": -0.17}, {"member": "RuCp2", "note": "2p3/2 of surface Si bonded to 3 N, and to C of the species; its own record has a doubt; its sort is unchecked against measurements", "r²SCAN": -0.77, "HSE06": -0.74, "PBEsol": -0.71}], "agreement": {"margin": 0.1, "all methods": {"on_each_member's_sign": {"agree": 2, "disagree": 0}, "on_each_pair's_order": {"agree": 1, "disagree": 0}}, "HSE06 against r²SCAN": {"on_each_member's_sign": {"agree": 2, "disagree": 0}, "on_each_pair's_order": {"agree": 1, "disagree": 0}, "mean_difference": 0.03, "mean_absolute_difference_as_percent_of_the_mean_size": 6.3, "mean_absolute_difference_in_changes_between_members_as_percent_of_their_mean_size": 0.0}, "PBEsol against r²SCAN": {"on_each_member's_sign": {"agree": 2, "disagree": 0}, "on_each_pair's_order": {"agree": 1, "disagree": 0}, "mean_difference": 0.035, "mean_absolute_difference_as_percent_of_the_mean_size": 7.4, "mean_absolute_difference_in_changes_between_members_as_percent_of_their_mean_size": 8.5}}}]}